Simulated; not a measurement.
{"formula": "La3Ni2PdSn3", "space_group": "P-62m", "property": "plasma frequency and Fermi velocity", "method": {"name": "r²SCAN", "program": "The DFT code and BoltzTraP2 26.3.1", "known_error": "In our tests on 28 metals, its plasma frequencies missed the measured ones by 13% in the median and were mostly too high, most of all in the magnets Fe and FeSn, at 1.7 and 2.6 times the measured."}, "notes": ["BoltzTraP2 interpolated the bands from 240 irreducible k-points. The sums over the Fermi surface are at 300 K, without spin–orbit coupling. The plasma frequency is Drude's, unscreened. All electrons are taken to have one mean free path λ, which isn't calculated. Correlations that make electrons heavier are left out."], "structure": {"cell": {"a": 7.496, "c": 4.22}, "sites": [["La", "3f", 0.419, 0, 0], ["Ni", "2d", "1/3", "2/3", 0.5], ["Pd", "1a", 0, 0, 0], ["Sn", "3g", 0.7467, 0, 0.5]], "relaxed_in": "r²SCAN", "starting_structure": "a calculated one from the Open Quantum Materials Database"}, "values": {"plasma_frequency_eV": 2.09, "rms_fermi_velocity_1e5_m_per_s": 3.65, "resistivity_times_mean_free_path_1e-16_ohm_m2": 42.6, "lowest_plasma_frequency_eV": 1.66, "highest_plasma_frequency_eV": 2.75, "resistivity_times_mean_free_path_along_best_axis_1e-16_ohm_m2": 22.5, "resistivity_times_mean_free_path_along_worst_axis_1e-16_ohm_m2": 77.0}, "ground_state": {"method": "r²SCAN", "program": "dft", "energy_above_hull_meV_per_atom": 42, "magnetic_order": "none"}, "notes_on_the_results": {"notes": ["The plasma frequency is 1.66 eV in the ab plane and 2.75 along c, with a root mean square of 2.09. On their own k-mesh, these sums have 0.29 states per eV and atom at the Fermi level.", "The resistivity times λ is 77.0 × 10⁻¹⁶ Ω m² in the ab plane and 22.5 along c, with a harmonic mean of 42.6."]}, "run_times": {"this_property": ["r²SCAN single point with band energies (9 atoms, 270 k-points, bands at 48 k-points): 27 s on 4 vCPUs (AMD EPYC).", "r²SCAN single point with band energies, 4 runs (9 atoms, 270 k-points): from 16 s (bands at 108 k-points) to 36 s (bands at 320 k-points) on 16 vCPUs (AMD EPYC), summing to 1.8 min.", "BoltzTraP2, band interpolation and Boltzmann transport, 3 runs (9 atoms): from 2 s (6 bands, 48 irreducible k-points) to 3 s (7 bands, 240 irreducible k-points) on 4 vCPUs (AMD EPYC), summing to 7 s.", "Together these used 32 vCPU-minutes."]}}